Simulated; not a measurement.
{"formula": "CsHoCdTe3", "space_group": "Cmcm", "property": "point defect", "of": {"defect": "Mg on Ho's site"}, "method": {"name": "HSE06 supercell at one k-point, with the atoms held where r²SCAN+rVV10 left them after a search in PBEsol, and corrected for its size", "program": "VASP 6.6.1, with our DFT code for the band gap and the permittivities, and pydefect 0.10.1 for the correction", "known_error": "Only two deep acceptors' levels were checked, which were 0.06 and 0.13 eV deeper than measured; it binds localised holes less deeply than our study in r²SCAN, by up to 2 eV in the widest gaps."}, "notes": ["Charges from +1 to −1 were calculated, in a supercell of 48 atoms whose images lie 10.7 Å apart. There, at one mean-value k-point, away from Γ, VASP relaxed nine defect structures with PBEsol, and then, with r²SCAN+rVV10, the best at each charge that the defect held. A relaxation stops, often at its first step in the second functional, once it is predicted to gain under 4 meV more in the first or 8 meV in the second, and that gain is counted. One that runs out of steps may have up to 50 meV left. The size correction (after Kumagai and Oba) uses a static permittivity of 7.3 to 14.3 by axis.", "This Mg has no valence electron left to give once the defect's charge is −1, so at +1 the further holes are on the host's atoms. Only the nearest neighbours are listed, so longer bonds may be left out.", "The remaining notes are on the crystal's structure and ground state.", "Ho is calculated as trivalent, with its 4f electrons held in the core, so their moment and levels are left out. Its PAW file is pslibrary's, regenerated with an added f projector that was set by agreement with VASP.", "The gap in r²SCAN+rVV10 is typically 20 to 30% too narrow, by our tests.", "With spin–orbit coupling a gap in r²SCAN+rVV10 is usually too narrow, so it needn't be nearer the real one than the gap without.", "The ground state's values with spin–orbit coupling are our DFT code's without it, plus the changes that VASP finds in r²SCAN, since our DFT code can't add it with our PAW files that hold 4f electrons in the core."], "caution": "Some of these results are doubtful; see the notes after them.", "values": {"host_band_gap_eV": 2.19, "stable_charges": null, "transition_levels": [{"charges": "+1/-1", "above_valence_band_eV": null, "below_conduction_band_eV": null}]}, "structure": {"cell": {"a": 4.476, "b": 16.729, "c": 11.731}, "sites": [["Cs", "4c", 0, 0.2512, 0.25], ["Ho", "4a", 0, 0, 0], ["Cd", "4c", 0, 0.5414, 0.25], ["Te", "4c", 0, 0.936, 0.25], ["Te", "8f", 0, 0.3758, 0.5442]], "relaxed_in": "r²SCAN+rVV10", "starting_structure": "a measured one from the Crystallography Open Database"}, "ground_state": {"method": "r²SCAN+rVV10", "program": "our DFT code", "energy_above_hull_meV_per_atom": 0, "magnetic_order_without_4f_moments": "none"}, "notes_on_the_results": {"notes": ["VASP then ran HSE06 on four of the defect's structures and on the perfect cell, with the atoms held. Those are the states that were stable in r²SCAN or might become so, and the hybrid hasn't tested any other charge. The valence-band top is the perfect cell's highest level, moved by r²SCAN's step from its k-point to the true top, and the gap of 2.2 eV is HSE06's by our DFT code. These values leave out spin–orbit coupling, which narrows the ground state's gap by 0.25 eV. The 4f electrons of Ho are held in the core, so any band edge, level or trapping that they would bring is left out.", "As the Fermi level rises through the gap, the defect's charge seems to go from +1 to −1. (+1/−1) isn't settled: at a charge of 0, the study in r²SCAN, with self-interaction taken out, traps its hole, and the hybrid binds it less than that study does, and by under 0.6 eV if at all, on a structure from that study. Whatever that state's energy, the charges +1 and −1 cross 0.24 eV above the valence-band top and 1.95 eV below the conduction-band bottom, so the acceptor level is at least that deep. The charge of +1 may not be stable at all, since the state at a charge of 0 may lie lower.", "Counting from the valence-band top, the study from r²SCAN+rVV10's energies, in the same gap, has (0/−1) at 0.39 eV. That study's energy at a charge of 0 isn't plain r²SCAN's, whose self-interaction tends to spread a carrier. The trapped hole's energy is taken from its orbital, as calculated in the same structure without that carrier.", "At a charge of −1, it has 6 Te at 3.03 to 3.15 Å and 4 Cd at 3.74 Å, where Ho had 6 Te at 3.11 Å and 4 Cd at 3.75 Å. At a charge of +1, it has 6 Te at 2.80 to 3.21 Å and 2 Cd at 3.45 to 3.49 Å, where Ho had 6 Te at 3.11 Å and 4 Cd at 3.75 Å (of which 2 Cd are now 4.17 to 4.22 Å away), and lies 0.6 Å off the site, and 2 Te atoms have moved 0.8 Å towards the defect's site, and two Te have formed a bond of 2.81 Å.", "With self-interaction taken out, the study in r²SCAN traps a hole 0.39 eV from the valence-band top, at a charge of 0. Methods can differ by half an eV or more on such a carrier, even on one structure.", "These further numbers aren't settled. A state at a charge of 0 isn't counted, since a carrier is bound less than in r²SCAN with its self-interaction taken out. If it is counted, then by HSE06's own states, at +1, 0 and −1, the metastable (0/−1) lies 0.18 eV above the valence-band top.", "No starting structure put a second hole into the first one's distortion, so a state with two may lie lower than any here, which would deepen its level or add one.", "The remaining notes are on the crystal's structure and ground state.", "The ground state's band edges weren't searched for again with spin–orbit coupling, so its gap with that may be too wide."]}, "run_times": {"this_property": ["Our DFT code, r²SCAN single point, 2 runs (12 atoms): 14 s (24 k-points) and 29 s (120 k-points) on 4 vCPUs (Intel Xeon).", "Our DFT code, r²SCAN single point with band energies (12 atoms, 24 k-points, bands at 48 k-points): 6 s on 16 vCPUs (AMD EPYC).", "Our DFT code, r²SCAN single point with band energies, 2 runs (12 atoms): 20 s (24 k-points, bands at 8 k-points) and 31 s (81 k-points, bands at 4 k-points) on 4 vCPUs (Intel Xeon).", "Our DFT code, HSE06 single point with band energies (12 atoms, 24 k-points, bands at 1 k-point): 2.5 min on 16 vCPUs (AMD EPYC).", "Our DFT code, r²SCAN DFPT Γ-point phonons, permittivity and Born charges with their ground state (12 atoms, 48 k-points, 256-point k-mesh for the field's response in a reduced basis): 9.7 min on 16 vCPUs (AMD EPYC).", "pydefect, finite-size charge corrections, 17 runs: 2 to 4 s each on 4 vCPUs, summing to 39 s.", "Its runs, timed or not, include those on the perfect crystal, and the semilocal search for the defect's structures."]}}